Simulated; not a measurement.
{"formula": "Ti3Mn", "space_group": "Cmcm", "property": "relaxed structure and formation energy", "method": {"name": "r²SCAN", "program": "dft", "known_error": "On magnetic metals in our tests, it missed measured formation enthalpies by 0.08 eV per atom and volumes by 2% on average. Its competing phases and elements may have used any of our builds. Put on one zero, their energies agreed within 0.13 meV per atom in nine of ten, but about one magnetic run in fifty ended in another state."}, "notes": ["A learned potential took the relaxation's first steps, and DFT finished it. No distortion of lower symmetry was looked for, except any that an order of spins or orbitals brings, so the crystal may be unstable against one.", "The hull is built from a list of measured and predicted phases of these elements, in the same method. Most of those were relaxed by a learned potential and then loosely by DFT, which in a few left the potential's cell as it was.", "In our tests the cohesive energies of 22 transition metals missed by 0.4 eV per atom on average, and a compound carries its elements' errors in proportion.", "The states at the Fermi level are averaged over about 0.1 eV.", "A label such as Ti1 counts that element's sites, in the structure's order.", "The formation energy is relative to ω-Ti (lower in r²SCAN than its usual form) and antiferromagnetic δ-Mn (lower in r²SCAN than its usual form).", "r²SCAN can give a metal moments that are too large, or that the real one lacks, and can choose the wrong order."], "structure": {"cell": {"a": 6.405, "b": 9.108, "c": 4.518}, "sites": [["Ti", "4c", 0, 0.1331, 0.25], ["Ti", "8g", 0.2462, 0.3789, 0.25], ["Mn", "4c", 0, 0.6211, 0.25]], "relaxed_in": "r²SCAN", "before_relaxation": {"source": "a calculated one from the Open Quantum Materials Database", "space_group": "Cmcm", "cell": {"a": 6.547, "b": 8.997, "c": 4.052}, "sites": [["Ti", "4c", 0, 0.1085, 0.25], ["Ti", "8g", 0.2181, 0.3763, 0.25], ["Mn", "4c", 0, 0.6245, 0.25]]}}, "values": {"formation_energy_eV_per_atom": -0.042, "energy_above_hull_meV_per_atom": 20, "cohesive_energy_eV_per_atom": 4.36, "band_gap_eV": 0.0, "states_at_fermi_level_per_eV_per_atom": 0.78, "unenhanced_sommerfeld_coefficient_mJ_per_K2_per_mol_of_atoms": 1.85, "density_g_per_cm3": 5.0, "volume_Å3_per_atom": 16.47, "magnetic_order": "ferrimagnetic", "kind_of_order_is_decided_in_this_method": true, "net_moment_μB_per_formula_unit": 1.18, "dimensions_of_bonding": 3, "is_polar": false, "nearest_neighbours_Å": {"Ti–Mn": 2.71, "Ti–Ti": 2.74}, "neighbours": {"Ti1": "10 Ti (8 at 2.74 to 2.83 and 2 at 3.31 Å) and 4 Mn (2 at 3.18 and 2 at 3.20 Å)", "Ti2": "4 Mn (1 at 2.71, 2 at 2.75 and 1 at 2.86 Å) and 10 Ti at 2.74 to 3.26 Å", "Mn": "12 Ti at 2.71 to 3.20 Å and 2 Mn at 3.16 Å"}, "lowest_mixture_of_other_formulas": [{"formula": "TiMn", "space_group": "Pm-3m", "share_of_atoms": 0.5, "formation_energy_eV_per_atom": -0.124, "structure_is_by_analogy": true}, {"formula": "Ti", "share_of_atoms": 0.5}], "energy_above_that_mixture_meV_per_atom": 20}, "notes_on_the_results": {"notes": ["Another structure of this formula, one from Alexandria in space group Immm, lies 17 meV per atom below the crystal. That structure has a formation energy of −0.059 eV per atom and 15.2 Å³ per atom, and is listed with 4 atoms in its primitive cell. On its own mesh of k-points, that structure's gap is zero in r²SCAN."]}, "run_times": {"relaxation_and_ground_state": ["The learned potential PET-OMat, first guess at the structure, which DFT may not use (8 atoms): 10 s on 4 vCPUs (AMD EPYC).", "r²SCAN single point, 3 runs (8 atoms, spin-polarised): from 35 s (80 k-points) to 7.4 min (288 k-points, light settings) on 4 vCPUs (Intel Xeon), summing to 8.9 min.", "r²SCAN single point (16 atoms, 128 k-points, spin-polarised, light settings): 4.0 min on 16 vCPUs (Intel Xeon).", "r²SCAN relaxation, 3 runs (8 atoms, spin-polarised): from 7 s (256 k-points, 4 steps) to 91 s (256 k-points, 11 steps) on 16 vCPUs, summing to 2.2 min.", "r²SCAN single point, 12 runs (8 atoms, spin-polarised, light settings): from 20 s (240 k-points) to 55 s (288 k-points) on 4 vCPUs (Intel Xeon), summing to 6.2 min.", "r²SCAN single point, 16 runs (spin-polarised): from 13 s to 47 s (both of those: 16 atoms, 128 k-points, light settings) on 16 vCPUs (Intel Xeon), summing to 5.8 min.", "r²SCAN single point with band energies (8 atoms, 672 k-points, bands at 275 k-points, spin-polarised): 27 s on 16 vCPUs (Intel Xeon).", "Together these used 4.3 vCPU-hours."]}}